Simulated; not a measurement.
{"title": "HF breaking the Si–N back bond of (*N)(*O)₂SiF, with a second HF as the proton's relay, on amorphous Si₂N₂O with 1.7 NH₂, 3.4 OH and 3.4 NH per nm², at site 2", "sort": "cleavage of a back bond", "process": "chemical etching, by neutral molecules or atoms in a vacuum, with no ions, light or solvent", "equation": "(*N)(*O)₂SiF + HF(g) + HF(g) → (*O)₂SiF₂ + *NH + HF(g)", "notation": "A star marks an atom that is bound to the rest of the solid, a dot a dangling bond, and (g) one molecule or atom in the gas.", "surface": "amorphous Si₂N₂O with 1.7 NH₂, 3.4 OH and 3.4 NH per nm². On the reacting Si atom, F took the place of NH₂. The values are those of this slab's site 2 alone, and a glass's other sites can differ widely, even with the same formula.", "molecules": ["HF, hydrogen fluoride"], "series": [{"series": "A molecule breaks one of a surface atom's bonds (the etchant: HF; the surface: amorphous Si₂N₂O with 1.7 NH₂, 3.4 OH and 3.4 NH per nm²; the site: 2; the bond: to *N (a back bond); the atom's end groups: F; the atom's bonds to the solid: 3)", "what_changes": "the proton's relay", "here": "HF"}, {"series": "A molecule breaks one of a surface atom's bonds (the etchant: HF; the proton's relay: HF; the surface: amorphous Si₂N₂O with 1.7 NH₂, 3.4 OH and 3.4 NH per nm²; the site: 2; the atom's end groups: F; the atom's bonds to the solid: 3; the kind of bond: one to the solid)", "what_changes": "the bond", "here": "to *N (a back bond)"}, {"series": "A molecule breaks one of a surface atom's bonds (the etchant: HF; the proton's relay: HF; the surface: amorphous Si₂N₂O with 1.7 NH₂, 3.4 OH and 3.4 NH per nm²; the site: 2; the bond: to *N (a back bond); the atom's bonds to the solid: 3)", "what_changes": "the atom's end groups", "here": "F"}, {"series": "A molecule breaks one of a surface atom's bonds (the etchant: HF; the proton's relay: HF; the atom's end groups: F; the atom's bonds to the solid: 3; the kind of bond: one to the solid)", "what_changes": "the surface and its site, and where an atom has unlike bonds the one that breaks", "here": "amorphous Si₂N₂O with 1.7 NH₂, 3.4 OH and 3.4 NH per nm²; site 2; (*N)(*O)₂SiF; bond to *N (a back bond)"}, {"series": "A molecule breaks one of a surface atom's bonds (the etchant: HF; the proton's relay: HF; the surface: amorphous Si₂N₂O with 1.7 NH₂, 3.4 OH and 3.4 NH per nm²; the site: 2; the atom's end groups at first: F; the kind of bond: one to the solid; the earlier steps' gas: HF)", "what_changes": "the number of earlier steps on that atom, and where an atom has unlike bonds the one that breaks", "here": "0, (*N)(*O)₂SiF, bond to *N (a back bond)"}], "method": {"slab": "The slab was cut from a glass that learned NEP potentials quenched from the melt, and that r²SCAN+rVV10 relaxed to zero stress. Its lower part is held, and the cut bonds there are capped with H. The learned PET-MAD-S 1.6 annealed both the glass and the slab's top, and r²SCAN+rVV10 then chose among several forms. For this record DFT relaxed all but the 43 held atoms of the slab's 113 (Si₃₅N₃₇H₂₂O₁₈F), in a periodic cell of 10.92 by 10.79 Å at 90° (1.18 nm²) that is 27.5 Å high. The cell's sides and the held atoms' places were set beforehand, with our DFT code, another plane-wave PAW code.", "dft": "Plane-wave PAW DFT in VASP 6.6.1, with a cutoff of 500 eV, the Γ point alone, Gaussian smearing of 0.01 eV and a dipole correction. Each gas is one molecule in a box, at the same cutoff. The PAW datasets are VASP's F_GW_new, H_GW, N_GW_new, O_GW_new and Si, whose projectors are applied in real space on slabs. Structures were converged on r²SCAN+rVV10's own forces, to 0.03 eV/Å unless a doubt says otherwise, by our optimiser, in which a learned potential only chooses the next point. Each energy is then a single point from a fresh start, with its total moment held at a whole number. Where a closed shell on a slab had orbitals that polarise easily, or a narrow gap, a start with opposed moments was tried too, and a triplet if that won, if the gap was narrow or, in r²SCAN+rVV10, if one atom had filled and empty levels close together. A molecule with a small gap was tried at other total moments. Other methods began from r²SCAN+rVV10's moments, and on a slab kept an open shell's total. The lowest state is given, and that search can miss a lower one. The values in HSE06-D3(BJ), rev-vdW-DF2 and RPBE are such single points on r²SCAN+rVV10's structures, and not those methods' own minima or saddles. RPBE has no dispersion term, so can put a state that dispersion binds, as it does a large adsorbed molecule, far too high. Short launches in RPBE start each run, seed its spins, and print the charges of r²SCAN+rVV10's orbitals, which they then hold still. Their energies and forces, of which VASP can warn, aren't used. HSE06's exact exchange is on VASP's coarser grid (PRECFOCK = Fast), which by an estimate puts about 1% of such cases off by 0.02 to 0.05 eV, or over 10% of a small value.", "search": "Paths were searched with the potential PET-MAD (PET-MAD-S 1.6, learned from r²SCAN without spin), with D3(BJ) added. From 1 choice of reacting atoms it relaxed 240 poses with the bonds half made, tried to climb from 48 of them to saddles, and drove the bonds from 78 other starts, and found 0 paths. One of the lowest paths was then tried in DFT. A path, or another reaction altogether, may exist. Beside those counts, a second search from 40 new starts, with another learned potential, offered DFT one further path. The lowest product was also sought by a second search, from new starts. DFT also relaxed an adsorbed form that an earlier search had met on this surface, for this step or another. That gave the adsorbed complex.", "zero_point_terms": "They are harmonic, from the vibrations of 11 atoms at and around the reacting bonds, with all the others held. DFT's are from central differences of 0.03 Å, which soften the turning of an X–H, so that a free H₂'s or HF's reads up to about 200i cm⁻¹. "}, "known_errors": ["Where 17 saddles from the same search were set against experiments, mostly for small molecules on silicon and metals, r²SCAN+rVV10's energy from the gas was off by 0.38 eV on average (70% of their mean size), and too low in 16. Against seven measured activation energies of eliminations from silanes, halodisilanes and germanes in the gas, r²SCAN+rVV10 with zero-point terms was off by 0.18 eV on average (8%), and missed our mark on the changes between like reactions (0.28 eV off, or about 100% of their mean size). On those molecules ωB97M-V (7%) and CCSD(T) (5%) met our marks. The highest step of one atom's removal didn't predict the measured activation energies of eight whole etches of Si and SiO₂, and missed our mark. Three of those, all by halogens or their atoms, had a stage for which no path to a stable product was found, and the other five were off by 0.8 eV on average (about 80%). These checks, and any counts of repeated searches, are from calculations in our DFT code, another code. The quickest 26 of 28 steps that were searched afresh in both codes had the same sort of outcome, though in one a search found only a part of the path. Their r²SCAN+rVV10 barriers and other energies differed by a mean 0.018 eV (under 2%), and by at most 0.05 eV but for two reaction energies (0.13 and 0.28 eV), whose searches probably found different products. The other 2 weren't compared.", "In a random 44 steps with a whole barrier, a harder search from another seed moved that by a mean 0.04 eV (3%), and lowered no highest saddle by over 0.05 eV, but in two it found only a barrier 0.3 or 0.5 eV (5 or 48%) higher. Of eight with a partial or stray path, it lowered one by 1.05 eV (75% of those barriers' mean). Of 11 with no barrier, it gave a saddle in one. ", "Energies are electronic ones, extrapolated to no smearing, with no zero-point, thermal or entropy terms and no spin–orbit coupling. They hold for this slab and coverage, and the slab's size wasn't varied for this case."], "doubts": ["This is one patch of 1.2 nm² of one glass, whose sites differ from each other and from other patches'. Its top has tetrahedra that share an edge, which may be unusually reactive."], "reacting_bonds": {"mechanism_searched": "The reacting Si atom gains F, and the N atom from which it parts gains H. The proton goes by way of a second HF, which takes it and gives up one of its own.", "where_the_product's_search_began": "by a relay", "bonds_to_form": ["Si84–F114", "F116–H115", "N77–H117"], "bonds_to_break": ["F114–H115", "F116–H117", "Si84–N77"]}, "outcome": "No path for this step was found, so the barrier is unknown. The search ended thus: “What stays took another site.” The product is the lowest that a separate search with the potential found, relaxed by DFT.", "values": [{"quantity": "barrier", "definition": "No path was found.", "eV": null}, {"quantity": "adsorption energy", "definition": "The energy of the adsorbed complex less that of the reactants apart. It's negative where the gas binds, before it reacts. Only places near the reacting sites were searched.", "eV": {"r²SCAN+rVV10": -1.54, "HSE06-D3(BJ)": -1.41, "rev-vdW-DF2": -1.47, "RPBE": -0.85}, "agreement": "The slab's 3 methods with dispersion agree on the sign, and span 0.13 eV, or 8% of r²SCAN+rVV10's value. RPBE, without dispersion, has the same sign as r²SCAN+rVV10.", "zero_point_term_to_add_eV": {"r²SCAN+rVV10": 0.13}}, {"quantity": "reaction energy", "definition": "The energy of the products apart less that of the reactants apart. It's negative where the step releases energy.", "eV": null, "withheld_because": ["The surface after the step isn't the equation's product, since Si84–N77 formed again as it relaxed."]}], "states": {"about": "All of these are r²SCAN+rVV10's, unless a key names another method. An atom's number is its place in the cell, and a bonded neighbour is any atom within about 1.3 times the sum of the covalent radii, which at a saddle can be a mere contact. Energies count from the surface before the step, with any arriving gas far away. Stiff vibrations are the harmonic ones above 1300 cm⁻¹, of the atoms around the reacting bonds alone. A slab's gap and edges are those of the whole thin slab at its k-points, surface states and underside included, so they aren't the material's own. Where a molecule has no bound empty level, its LUMO is a state of its box. The dipole is the whole cell's, and is positive where its positive end is on top. Bader's charges are from VASP's smooth valence density, in basins that critic2 found, and in tests lay up to 0.23 e from those of our DFT code (about 6% of Si's, and 10% of H's). ", "in_order": [{"state": "the surface before the step", "is": "a minimum", "lengths_Å": {"Si84–N77": 1.7}, "bonded_neighbours_Å": {"N77": "Si84 1.70, Si64 1.74, Si72 1.78", "Si84": "F113 1.59, O74 1.62, O78 1.62, N77 1.70"}, "bader_charges_e": {"N77": -2.31, "Si84": 3.23}, "gap_eV": {"r²SCAN+rVV10": 4.48, "HSE06-D3(BJ)": 5.27}, "band_edges_from_the_vacuum_eV": {"r²SCAN+rVV10": {"highest_filled": -6.01, "lowest_empty": -1.52}, "HSE06-D3(BJ)": {"highest_filled": -6.69, "lowest_empty": -1.42}}, "dipole_e_Å": -0.38}, {"state": "the first arriving gas", "is": "a molecule of HF", "lengths_Å": {"F114–H115": 0.92}, "stiff_vibrations_per_cm": [4055], "bonded_neighbours_Å": {"F114": "H115 0.92", "H115": "F114 0.92"}, "bader_charges_e": {"F114": -0.77, "H115": 0.77}, "homo_lumo_gap_eV": {"r²SCAN+rVV10": 9.72, "HSE06-D3(BJ)": 10.73}}, {"state": "the second arriving gas", "is": "a molecule of HF", "lengths_Å": {"F116–H117": 0.92}, "stiff_vibrations_per_cm": [4055], "bonded_neighbours_Å": {"F116": "H117 0.92", "H117": "F116 0.92"}, "bader_charges_e": {"F116": -0.77, "H117": 0.77}, "homo_lumo_gap_eV": {"r²SCAN+rVV10": 9.72, "HSE06-D3(BJ)": 10.73}}, {"state": "the adsorbed complex", "is": "a minimum off the path, the lowest that was found with the gas whole, which may lie at another site", "energy_eV": -1.54, "lengths_Å": {"F116–H115": 3.37, "F114–H115": 0.96, "F116–H117": 1.05, "H117–N106": 1.42, "H115–O109": 1.56}, "stiff_vibrations_per_cm": [1776, 3151], "bonded_neighbours_Å": {"N106": "H107 1.02, H108 1.02, Si76 1.75", "O109": "H110 0.99, Si80 1.63", "F114": "H115 0.96", "H115": "F114 0.96", "F116": "H117 1.05", "H117": "F116 1.05"}, "bader_charges_e": {"N106": -1.62, "O109": -1.5, "F114": -0.81, "H115": 0.77, "F116": -0.8, "H117": 0.68, "sum over the atoms from the gas": -0.15}, "gap_eV": {"r²SCAN+rVV10": 4.48, "HSE06-D3(BJ)": 5.27}, "dipole_e_Å": -0.54}, {"state": "the surface after the step", "is": "a minimum", "lengths_Å": {"Si84–F114": 1.6, "N77–H117": 1.03, "Si84–N77": 2.18}, "stiff_vibrations_per_cm": [3351], "bonded_neighbours_Å": {"N77": "H117 1.03, Si64 1.77, Si72 1.82, Si84 2.18", "Si84": "F114 1.60, F113 1.66, O74 1.62, O78 1.65, N77 2.18", "F114": "Si84 1.60", "H117": "N77 1.03"}, "bader_charges_e": {"N77": -2.01, "Si84": 3.26, "F114": -0.85, "H117": 0.5}, "gap_eV": {"r²SCAN+rVV10": 4.47, "HSE06-D3(BJ)": 5.25}, "band_edges_from_the_vacuum_eV": {"r²SCAN+rVV10": {"highest_filled": -5.85, "lowest_empty": -1.38}, "HSE06-D3(BJ)": {"highest_filled": -6.53, "lowest_empty": -1.28}}, "dipole_e_Å": -0.3}, {"state": "the leaving gas", "is": "a molecule of HF", "lengths_Å": {"F116–H115": 0.92}, "stiff_vibrations_per_cm": [4052], "bonded_neighbours_Å": {"H115": "F116 0.92", "F116": "H115 0.92"}, "bader_charges_e": {"H115": 0.77, "F116": -0.77}, "homo_lumo_gap_eV": {"r²SCAN+rVV10": 9.72, "HSE06-D3(BJ)": 10.73}}]}, "structures": {"about": "Positions in Å of the reacting groups and the atoms that hold them, with the vacuum along +z. The minima and saddles are r²SCAN+rVV10's. The slab is periodic in its plane, so two bonded atoms may be printed a cell apart.", "the surface before the step": "Si64 3.67 3.38 13.60; Si72 3.24 1.13 14.42; O74 6.61 1.05 14.68; N77 4.35 2.43 14.89; O78 6.78 3.75 14.93; Si84 5.99 2.39 15.34; F113 6.15 2.26 16.91", "the surface after the step": "Si64 3.71 3.36 13.65; Si72 3.23 1.09 14.43; O74 6.60 0.99 14.65; N77 4.39 2.38 14.97; O78 6.67 3.83 14.98; Si84 6.49 2.31 15.58; F113 8.03 2.20 16.18; F114 5.81 2.24 17.03; H117 4.02 2.78 15.84"}, "run_times": ["r²SCAN+rVV10 relaxation in VASP, with the learned potential PET-MAD choosing the steps (113 atoms): 473 s on 16 vCPUs (AMD EPYC).", "r²SCAN+rVV10 single point in VASP, after a rough start in RPBE, 14 runs (113 to 117 atoms): 174 to 973 s each on 32 vCPUs (AMD EPYC, Intel Xeon).", "search for the lowest product with the learned potential PET-MAD and D3(BJ), 2 runs (115 to 117 atoms): 480 to 600 s each on 16 vCPUs (AMD EPYC, Intel Xeon).", "search for the step's paths with the learned potential PET-MAD and D3(BJ), 2 runs (117 atoms): 9,906 to 19,114 s each on 16 vCPUs (AMD EPYC).", "starts for a second search with the learned potential PET-MAD and D3(BJ), 2 runs (117 atoms): 345 to 648 s each on 8 vCPUs (AMD EPYC).", "searches for saddles and their ends with a learned potential, and not DFT, 2 runs (117 atoms): 83 to 228 s each on one shared H100.", "single points on a second search's paths with the learned potential PET-MAD and D3(BJ), 2 runs (117 atoms): 153 to 166 s each on 4 vCPUs (Intel Xeon).", "r²SCAN+rVV10 relaxation in VASP, with the learned potential PET-MAD choosing the steps, 13 runs (113 to 117 atoms): 201 to 611 s each on 32 vCPUs (AMD EPYC, Intel Xeon).", "r²SCAN+rVV10 relaxation of a molecule in VASP, with the learned potential PET-MAD choosing the steps, 2 runs (2 atoms): 52 to 112 s each on 8 vCPUs (AMD EPYC, Intel Xeon).", "r²SCAN+rVV10 single point of a molecule in VASP, after a rough start in RPBE, 2 runs (2 atoms): 81 to 94 s each on 8 vCPUs (AMD EPYC, Intel Xeon).", "r²SCAN+rVV10 search for saddles and their ends in VASP, with the learned potential PET-MAD choosing the steps, 2 runs (117 atoms): 7,132 to 8,499 s each on 32 vCPUs (AMD EPYC, Intel Xeon).", "first guesses at the step's saddles with the learned potential PET-MAD and D3(BJ) (115 atoms): 352 s on 16 vCPUs (AMD EPYC).", "relaxations with a learned potential, and not DFT (115 atoms): 66 s on one shared H100.", "checks of the proposed structures with the learned potential PET-MAD and D3(BJ) (115 atoms): 29 s on 8 vCPUs (AMD EPYC).", "rev-vdW-DF2 single point of a molecule in VASP, after a rough start in RPBE, 2 runs (2 atoms): 24 to 34 s each on 8 vCPUs (AMD EPYC, Intel Xeon).", "RPBE single point of a molecule in VASP, after a rough start in RPBE, 2 runs (2 atoms): 16 to 20 s each on 8 vCPUs (AMD EPYC).", "HSE06-D3(BJ) single point of a molecule in VASP, after a rough start in RPBE, 2 runs (2 atoms): 23 to 30 s each on 8 vCPUs (AMD EPYC).", "rev-vdW-DF2 single point in VASP, after a rough start in RPBE, 3 runs (113 to 117 atoms): 150 to 235 s each on 16 vCPUs (AMD EPYC).", "RPBE single point in VASP, after a rough start in RPBE, 3 runs (113 to 117 atoms): 100 to 203 s each on 16 vCPUs (AMD EPYC).", "HSE06-D3(BJ) single point in VASP, after a rough start in RPBE, 3 runs (113 to 117 atoms): 264 to 438 s each on 32 vCPUs (AMD EPYC).", "r²SCAN+rVV10 force constants by finite differences in VASP, 3 runs (113 to 117 atoms): 2,849 to 6,144 s each on 32 vCPUs (AMD EPYC, Intel Xeon).", "r²SCAN+rVV10 force constants by finite differences in VASP, 2 runs (2 atoms): 229 to 263 s each on 8 vCPUs (AMD EPYC)."]}